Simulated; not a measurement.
{"film": "amorphous In–Sn–Zn oxide (In:Sn:Zn = 3:1:2)", "atoms_in_a_cell": {"In": 30, "Sn": 10, "Zn": 20, "O": 85}, "method": "Plane-wave PAW calculations in our DFT code, on periodic amorphous cells of 52 to 72 metal atoms, which a learned potential quenched and r²SCAN relaxed. The other methods are single points there, and the nuclei are at rest. DD-PBE0 has 1/ε∞ of exact exchange, and HISS is a double range-separated hybrid. DD-RSH-CAM has Thomas and Fermi's range here, counting any filled outer d shells, which isn't fitted to ε(q) as the published method's is. In the gaps that share is 0.251 and that range 1.28 Å⁻¹, while for ε∞ DD-PBE0's share is 1.11 over r²SCAN's ε∞ of the cell. The structures are from the one k-point (¼, ¼, ¼), and the levels and masses from a 2×2×2 mesh that includes Γ. Permittivities are by perturbation theory, with the field on a shifted 2×2×2 mesh in r²SCAN, and at that one k-point in DD-PBE0, which lowered a hybrid's ε∞ by 1% in a cell of InGaZnO₄. The middle of the smooth cutoff is at 540 eV, or 510 in the hybrids and 570 in TASK, and the ageing's trials were at 330.", "film's_making": "The film is modelled by 6 cubic and periodic cells of 145 atoms, with no surface and no hydrogen of their own. They're fully oxidised (In at +3, Sn at +4, Zn at +2), so no cation dopes them, and they have no carriers. A learned potential cooled each from a melt, at 30 K/ps from 1,900 to 700 K, at no pressure. Its cations began mixed at random, and cells so small can't show whether they would separate. r²SCAN relaxed the cells to zero pressure, though a cube keeps a shear stress, mostly of 1 to 2 GPa, and aged them: it put a vacancy (neutral, and +2) or a proton at each O, or a hydride beside each metal atom, relaxed, undid that and relaxed again, and kept forms that were over 0.04 eV lower with no O–O or metal–metal bond. A wider search can still find lower ones. A sputtered or ALD film isn't made so, and its structure may differ.", "definitions": "The gap is from the highest filled level to the lowest empty one. The former is a localised tail state, so it isn't a Tauc gap. An edge's zero is the electrostatic potential within 0.5 Å of the O nuclei, less the free atom's, as a mean. It depends on the PAW datasets, so only changes between films in one method mean anything. Those aren't band offsets, since the zero moves with O's neighbours, as a core level does. The mass is the mean of three at the conduction band's minimum, with no carriers. The ions' part is harmonic and at fixed strain, and one soft mode can raise it greatly, so a film's is its cells' median. A metal atom is bonded to each O within 2.65 Å for In, 2.6 Å for Sn and 2.5 Å for Zn. The number of atoms that a state is spread over is the inverse of the sum of their shares' squares. Bragg strength is the mean of the three largest |⟨exp(ik·r)⟩|², and crystal-like atoms are counted by Steinhardt's q₆, each for the more ordered of the cations and the anions. A cell that passed 0.35 or 25% was dropped.", "known_errors": "The following tests are of the same methods in amorphous In–Ga–Zn oxides, and not in this film. In one cell of InGaZnO₄, Γ alone gave gaps within 0.05 eV (1.1%) of this mesh's in r²SCAN, TASK, HSE06, PBE0, DD-RSH-CAM and G₀W₀, and finer meshes raised r²SCAN's ε∞ by 0.4%. G₀W₀'s gap there, at Γ, was 21% wider from HSE06 than from r²SCAN. Before any ageing, eight cells of InGaZnO₄ that were three times as large had mean gaps at Γ 11 ± 4% narrower in r²SCAN and 7 ± 2% in HSE06 than eight of 168 atoms (with standard errors). So the gap isn't converged in size, probably since a larger cell holds a deeper tail state. In r²SCAN those cells were 1.3 ± 0.8% denser, and their mean bonds 0.1 to 0.2% longer. For ten cells drawn at random across the films, r²SCAN in VASP (at 600 eV, with its own PAW datasets) gave gaps at Γ 1.2 to 2.7% narrower than our DFT code's, and pressures of 0.8 to 1.1 GPa, which our DFT code's stiffnesses turn into 0.8 to 1.2% more volume. With harder datasets, at 750 eV and Γ alone, one of them had −0.6 GPa.", "lab_check": "Measured amorphous oxides with Sn, Si or Mg were compared with the nearest of our films, or with a mean of two. Films with W, Al, Hf or any other added cation weren't checked, nor were any masses, edges or permittivities. Four densities, of In–Si and In–Sn oxides, were 7.2% off in r²SCAN (root mean square), and their changes by 60% of the measured ones, which misses our bars of 5 and 50%. In–Si's three were 5 to 9% too high and In–Sn's 4% too low, but they were measured in different ways. With no bar set, ours were 16 and 21% denser than an ALD Sn–Zn oxide and SnO₂ from solution. The peaks of nine In–O, Sn–O and Zn–O bond lengths were 0.8% off (root mean square), within our bar of 2%. Against six measured gaps of oxides with Sn or Mg, HSE06's were 17 to 45% too narrow (31% on average), which misses our bar of 15%, r²SCAN's 63% and TASK's 36%, while DD-RSH-CAM's were on average 18% too wide. HISS's and DD-PBE0's were 12 and 15% off, either way (root mean squares). No method gave the changes from film to film better than guessing none, though the papers' ways of reading a gap differ by about as much as their films do. A measured gap is an extrapolated onset, which leaves out the tail states that set these.", "cell": 3, "structure_in_r²SCAN": {"cube's_side_Å": 12.2777, "positions_Å": ["In 2.934 3.469 2.425", "In 0.280 1.573 2.125", "In 4.477 6.387 10.258", "In 11.793 3.864 8.899", "In 5.180 10.626 11.217", "In 0.989 10.425 9.319", "In 8.735 7.281 5.439", "In 1.842 10.576 2.929", "In 8.624 10.315 4.598", "In 11.671 0.531 7.970", "In 11.853 10.226 0.053", "In 5.469 9.861 2.593", "In 9.113 2.579 1.802", "In 10.537 9.031 7.594", "In 9.835 1.369 5.183", "In 7.033 8.514 8.989", "In 2.719 1.292 8.272", "In 1.145 2.848 5.704", "In 5.287 3.422 9.429", "In 8.083 4.797 10.720", "In 9.030 8.966 1.632", "In 11.506 8.756 4.090", "In 9.559 6.064 8.336", "In 8.445 5.716 2.263", "In 11.639 4.656 3.598", "In 3.571 11.758 5.535", "In 5.373 8.465 5.503", "In 2.500 4.848 8.021", "In 2.535 8.882 11.857", "In 4.459 2.570 5.689", "Sn 7.686 1.097 10.793", "Sn 11.847 7.084 1.446", "Sn 1.936 3.189 11.231", "Sn 8.555 2.610 7.967", "Sn 10.942 4.605 12.043", "Sn 1.832 8.942 5.993", "Sn 4.086 9.864 8.314", "Sn 11.215 1.007 11.376", "Sn 6.112 5.362 6.885", "Sn 2.171 0.138 12.126", "Zn 0.042 11.871 5.038", "Zn 9.995 7.680 10.871", "Zn 5.721 0.474 7.667", "Zn 7.870 3.921 4.609", "Zn 3.133 5.786 5.099", "Zn 4.854 1.623 12.205", "Zn 5.398 6.189 3.414", "Zn 5.714 7.893 0.292", "Zn 7.555 11.989 1.276", "Zn 5.430 4.808 0.459", "Zn 0.065 6.310 6.478", "Zn 5.936 3.108 2.613", "Zn 10.576 11.747 2.659", "Zn 0.465 7.081 9.995", "Zn 4.206 0.547 2.500", "Zn 8.810 10.563 10.879", "Zn 2.746 7.415 2.861", "Zn 8.726 11.644 8.276", "Zn 6.754 0.635 4.158", "Zn 2.486 6.033 0.184", "O 10.923 7.640 9.120", "O 1.652 7.482 1.189", "O 1.619 10.899 5.358", "O 4.764 3.104 1.044", "O 2.969 4.131 6.068", "O 5.816 1.786 10.614", "O 11.552 9.094 1.851", "O 0.592 9.023 10.883", "O 8.641 9.890 9.045", "O 8.806 10.927 2.329", "O 3.197 10.232 10.248", "O 4.002 11.800 7.704", "O 0.487 11.792 10.975", "O 8.496 2.782 10.044", "O 2.764 1.482 10.581", "O 7.369 0.823 8.579", "O 0.754 1.744 0.008", "O 12.109 8.677 6.133", "O 4.555 2.238 7.900", "O 3.249 4.192 10.021", "O 8.329 6.895 9.951", "O 5.812 10.480 9.236", "O 10.398 6.730 6.548", "O 10.025 4.028 7.825", "O 11.883 4.996 1.485", "O 3.353 5.480 3.189", "O 11.330 10.748 8.415", "O 8.828 9.189 6.405", "O 1.308 2.985 7.976", "O 7.725 5.927 4.269", "O 4.328 2.358 3.558", "O 5.386 8.375 7.672", "O 2.531 1.173 1.668", "O 6.955 8.685 1.478", "O 1.714 10.603 0.786", "O 4.416 9.412 0.552", "O 5.688 8.060 10.577", "O 11.559 1.855 9.606", "O 0.399 12.028 3.072", "O 11.096 12.089 0.743", "O 7.151 11.444 11.604", "O 7.616 6.634 7.217", "O 10.797 10.768 4.459", "O 7.515 2.362 3.296", "O 10.152 4.942 10.236", "O 8.856 4.559 0.430", "O 2.466 7.018 10.676", "O 9.615 4.180 3.199", "O 6.027 3.924 5.518", "O 9.686 0.865 7.481", "O 7.013 4.025 8.230", "O 9.506 0.130 10.556", "O 5.075 6.417 5.464", "O 10.507 1.478 3.079", "O 9.861 9.363 11.902", "O 5.435 0.618 5.628", "O 1.572 8.716 3.852", "O 0.629 5.723 8.414", "O 0.318 4.209 10.837", "O 0.996 3.104 3.389", "O 4.609 5.464 8.280", "O 6.030 12.020 2.477", "O 11.867 1.283 5.880", "O 9.706 7.027 1.321", "O 9.383 8.449 3.766", "O 4.435 6.416 0.195", "O 3.788 9.650 6.045", "O 2.652 1.385 5.926", "O 2.293 4.207 0.591", "O 7.860 1.486 0.514", "O 1.998 6.918 6.133", "O 8.326 12.275 5.035", "O 8.572 2.781 5.963", "O 6.391 5.094 2.146", "O 11.573 6.678 11.730", "O 11.853 6.761 3.453", "O 4.177 12.141 0.027", "O 10.646 2.610 0.261", "O 2.148 9.189 8.024", "O 6.013 4.841 10.853", "O 1.306 12.160 8.205", "O 6.590 9.698 4.435", "O 3.761 11.130 3.436", "O 12.232 4.540 5.561", "O 4.570 8.031 3.342"], "greatest_shear_stress_from_being_held_cubic_GPa": 1.0}, "network_in_r²SCAN": {"percent_of_atoms_by_their_number_of_bonds": {"In": {"5": 37, "6": 63}, "Sn": {"5": 20, "6": 80}, "Zn": {"3": 10, "4": 65, "5": 25}, "O": {"3": 35, "4": 65}}, "bonds'_quartiles_Å": {"In–O": [2.117, 2.172, 2.233], "Sn–O": [2.034, 2.074, 2.134], "Zn–O": [1.95, 1.997, 2.06]}, "percent_of_linked_polyhedra_that_share": {"a corner": 74, "an edge": 26, "a face": 0}, "radius_of_a_cell's_widest_void_to_the_nuclei_Å": 2.5, "Bragg_strength": 0.21, "percent_of_crystal-like_atoms": 4, "mean_Bader_charges_e": {"In": 1.93, "Sn": 2.52, "Zn": 1.3, "O": -1.29}}, "edge_states_in_HSE06": {"highest_filled": {"atoms_that_it_is_spread_over": 14, "percent_on": {"In": 3, "Sn": 0, "Zn": 12, "O": 85}}, "lowest_empty": {"atoms_that_it_is_spread_over": 134, "percent_on": {"In": 27, "Sn": 9, "Zn": 13, "O": 51}}}, "warnings_on_these_values": ["permittivities: soft_polar_mode", "DD-PBE0's ε∞: coarse_field_mesh"], "values": {"gap, in eV": {"r²SCAN": 1.08, "TASK": 1.94, "HSE06": 2.13, "HISS": 3.05, "DD-PBE0": 2.83, "DD-RSH-CAM": 3.62}, "valence edge against a reference at the O atoms, in eV": {"r²SCAN": -10.27, "TASK": -10.79, "HSE06": -11.09, "HISS": -12.11, "DD-PBE0": -11.5, "DD-RSH-CAM": -12.32}, "conduction edge against a reference at the O atoms, in eV": {"r²SCAN": -9.2, "TASK": -8.85, "HSE06": -8.95, "HISS": -9.06, "DD-PBE0": -8.67, "DD-RSH-CAM": -8.7}, "electron's effective mass, in m₀": {"r²SCAN": 0.199, "TASK": 0.249, "HSE06": 0.224}, "optical permittivity ε∞": {"r²SCAN": 4.49, "DD-PBE0": 4.0}, "ions' part of the static permittivity": {"r²SCAN": 10.7}, "density, in g/cm³": {"r²SCAN": 6.55}, "mean In–O bond, in Å": {"r²SCAN": 2.19}, "mean Sn–O bond, in Å": {"r²SCAN": 2.084}, "mean Zn–O bond, in Å": {"r²SCAN": 2.012}, "mean number of bonds of In": {"r²SCAN": 5.63}, "mean number of bonds of Sn": {"r²SCAN": 5.8}, "mean number of bonds of Zn": {"r²SCAN": 4.15}, "mean number of bonds of O": {"r²SCAN": 3.65}}, "ageing_in_r²SCAN": {"trials": 315, "distinct_lower_forms_found,_summed_over_their_rounds": 0, "lower_forms_taken": 0, "each_cell's_fall_in_energy_eV": [0.0], "like_trials_afterwards_at_random_sites": 24, "falls_of_over_0.04_eV_in_those": []}, "note_on_the_runs": "A run of the ageing, or of its test, holds up to about 50 relaxations, of which only the longest gives the steps and atoms below. A figure in a warning there is one run's.", "run_times": ["anneals by molecular dynamics, and relaxations with a learned potential, and not DFT, 3 runs (145 atoms): 66 to 421 s each on one shared H100.", "r²SCAN relaxation of the atoms and the volume, in our DFT code (145 atoms): 31 s on 16 vCPUs (AMD EPYC).", "rough r²SCAN relaxations that age the cell, in our DFT code, 105 runs (144 to 146 atoms): 162 to 1,567 s each on 8 vCPUs (AMD EPYC, Intel Xeon).", "permittivities by perturbation theory, in r²SCAN and then DD-PBE0, in our DFT code (145 atoms): 66 s on one H100.", "single points in r²SCAN, TASK, HSE06, HISS, DD-PBE0, DD-RSH-CAM, with the search for lower states, in our DFT code (145 atoms): 158 s on one H100.", "effective masses by perturbation theory, in r²SCAN, TASK and HSE06, in our DFT code (145 atoms): 20 s on one H100.", "r²SCAN relaxations that test the cell's ageing, in our DFT code (144 atoms): 3,368 s on 16 vCPUs (Intel Xeon)."]}